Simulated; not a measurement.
{"formula": "BaCuCrSe3", "space_group": "P2_1/m", "property": "orbital make-up of the electronic states", "method": {"name": "r²SCAN, with Löwdin's projections of the states", "program": "our DFT code", "known_error": "In our tests on 61 crystals, our DFT code and VASP agreed within 0.05 eV on a centre and 1 point on a share nine times in ten, but another choice of orbitals often changes a share by 10 to 60% of itself, and typically moves a centre by 0.1 eV, or by 0.3 for an early metal's d and 0.7 for a metal's p."}, "notes": ["Our DFT code projects the states on free atoms' orbitals, made orthogonal by Löwdin's method, and our own script averages over energy, so counts and shares are approximate.", "A shell's centre is the mean energy of the middle 80% of its filled states, over all its element's atoms, and its marks are the means around their 10% and 90% points. Its count includes its share of the bonds, so a formally empty shell has one too.", "Energies are from the valence-band top, and states are counted down to −12 eV, or −17 for Ba 5p, Cr 3d and Se 4p. A shell may have gaps between its marks, so its centre is a mean and needn't be a level. Weight in a distant band can pull a mark far out, and the centre too.", "The shares of the highest filled and the lowest empty state are means over any states that are degenerate with them. Those within 0.3 eV can differ, since a flatter band nearby can outweigh that state.", "The rest of the states lies in shells that aren't named, such as most elements' outer s, or in no orbital, as between the atoms. Most metals' empty p shells aren't projected on, so their neighbours' counts and shares take in part of that weight.", "The empty d shell of Ba is projected on for the shares, and not for the counts.", "The d shell of Ba is wide enough to take in part of the neighbours' states, so its weight in the filled states can be too high.", "These states are calculated without spin–orbit coupling, which would split Ba 5p and Se 4p.", "The remaining notes are on the crystal's structure and ground state.", "r²SCAN can choose the wrong magnetic order, or give one to a crystal that really has none."], "caution": "The crystal's structure or ground state is in some doubt; see the notes after the results.", "structure": {"cell": {"a": 8.128, "b": 3.98, "c": 9.095, "beta": 107.73}, "sites": [["Ba", "2e", 0.2109, 0.25, 0.2603], ["Cu", "2e", 0.0742, 0.25, 0.5864], ["Cr", "2e", 0.6707, 0.25, 0.149], ["Se", "2e", 0.1244, 0.25, 0.866], ["Se", "2e", 0.5369, 0.25, 0.858], ["Se", "2e", 0.7575, 0.25, 0.4471]], "relaxed_in": "r²SCAN", "starting_structure": "a calculated one from the Alexandria database"}, "values": {"filled_shells": {"Ba 5p": {"electrons_per_atom": 6.0, "centre_eV": -13.74, "lower_mark_eV": -14.6, "upper_mark_eV": -12.9}, "Cu 3d": {"electrons_per_atom": 9.8, "centre_eV": -2.31, "lower_mark_eV": -3.9, "upper_mark_eV": -1.1}, "Cr 3d": {"electrons_per_atom": 4.7, "centre_eV": -2.87, "lower_mark_eV": -5.0, "upper_mark_eV": -1.7}, "Se 4p": {"electrons_per_atom": 5.0, "centre_eV": -3.44, "lower_mark_eV": -5.3, "upper_mark_eV": -1.2}}, "shares_within_0.3_eV_of_the_valence_band_top_percent": {"Se 4p": 53, "Cu 3d": 38, "Ba 5d": 4, "Cr 3d": 3, "the rest": 2}, "shares_within_0.3_eV_of_the_conduction_band_bottom_percent": {"Cr 3d": 50, "Se 4p": 30, "Ba 5d": 8, "Cu 3d": 1, "the rest": 11}, "shares_of_the_highest_filled_state_percent": {"Se 4p": 59, "Cu 3d": 36, "Ba 5d": 3, "Cr 3d": 2, "the rest": 1}, "shares_of_the_lowest_empty_state_percent": {"Cr 3d": 49, "Ba 5d": 22, "Se 4p": 16, "Cu 3d": 1, "the rest": 13}}, "ground_state": {"method": "r²SCAN", "program": "our DFT code", "energy_above_hull_meV_per_atom": 17, "magnetic_order": "antiferromagnetic"}, "notes_on_the_results": {"notes": ["The highest energy at which Ba 5p holds most of the states is −13.39 eV, with no empty range between that and the next filled states.", "The remaining notes are on the crystal's structure and ground state.", "Without a U, the gap in r²SCAN of a compound with moments on an open d shell can be several times too narrow."]}, "run_times": {"this_property": ["Our DFT code, r²SCAN single point with density of states, 2 runs (24 atoms, 96 k-points, 392-point k-mesh for the density of states, spin-polarised): 3.2 to 3.9 min each on 16 vCPUs (AMD EPYC).", "Of these, the runs added for the analysis of the shells (methods run: r²SCAN) used 51 vCPU-minutes.", "Of these, the runs added for the analysis of the band edges (methods run: r²SCAN) used 63 vCPU-minutes.", "A calculation may also rest on runs that weren't added for it."]}}